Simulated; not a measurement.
{"formula": "AgCuCdGeSe4", "space_group": "I-4", "property": "a calculation that gave no result", "of": {"calculation": "band gap's change with temperature"}, "method": {"name": "the non-adiabatic theory of Allen, Heine and Cardona, with r²SCAN's electrons and harmonic phonons from displaced atoms in a supercell", "program": "dft"}, "notes": ["The remaining notes are on the crystal's structure and ground state.", "r²SCAN+rVV10 puts Cu's and Ag's filled d levels too high, so such a compound's gap is typically 0.6 to 1.1 eV too narrow, and can close."], "structure": {"cell": {"a": 5.863, "c": 11.303}, "sites": [["Ag", "2a", 0, 0, 0], ["Cu", "2b", 0, 0, 0.5], ["Cd", "2c", 0, 0.5, 0.25], ["Ge", "2d", 0, 0.5, 0.75], ["Se", "8g", 0.2134, 0.2544, 0.6222]], "relaxed_in": "r²SCAN+rVV10", "starting_structure": "a calculated one from the Open Quantum Materials Database"}, "ground_state": {"method": "r²SCAN+rVV10", "program": "dft", "energy_above_hull_meV_per_atom": 13, "magnetic_order": "none"}, "notes_on_the_results": {"notes": ["The long polar waves need the crystal's Born charges, which couldn't be had. In r²SCAN the least direct gap is under our limit of 0.3 eV, below which the response to a field may not be converged."]}, "run_times": {"this_calculation": ["r²SCAN single point (8 atoms, 200 k-points): 21 s on 4 vCPUs (AMD EPYC).", "r²SCAN DFPT permittivity and Born charges with their ground state (8 atoms, 200 k-points, 8×8×8 k-mesh for the density and further k-points of its own for the field's response): 3.0 min on 16 vCPUs (AMD EPYC).", "The learned potential PET-OMAD, relaxation, and quasi-harmonic phonons in supercells (8-atom unit cell): 73 s on 4 vCPUs (Intel Xeon).", "r²SCAN+rVV10 single point, 7 runs (8 atoms, 200 k-points): 23 to 26 s each on 4 vCPUs (AMD EPYC), summing to 2.9 min.", "r²SCAN+rVV10 single point with band energies, 7 runs (8 atoms): from 11 s (128 k-points, bands at 97 k-points) to 20 s (200 k-points, bands at 150 k-points) on 16 vCPUs (AMD EPYC), summing to 95 s.", "The learned potential PET-MAD, relaxation, and quasi-harmonic phonons in supercells (8-atom unit cell): 2.0 min on 4 vCPUs (Intel Xeon).", "Together these used 99 vCPU-minutes."]}}